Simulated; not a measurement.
{"formula": "TbCoSn2", "space_group": "P-1", "property": "electric field gradients and quadrupole couplings", "method": {"name": "r²SCAN", "program": "our DFT code", "known_error": "In our tests on 74 crystals, none a known magnet or with a U, 83 quadrupole couplings lay typically 10% from the measured ones, but small ones can be far off, and in four salts with nearly degenerate d orbitals Fe's Mössbauer splittings were mostly 1.6 to 3 times too large."}, "notes": ["The gradients are for atoms at rest. Vzz is the tensor's principal value of largest size. A coupling is the size of eQVzz/h, for the isotope's tabulated quadrupole moment Q (Stone, IAEA, INDC(NDS)-0833, 2021). A site's number counts its element's sites in the structure's order.", "Spin–orbit coupling is left out, which can move the gradients at and beside Sn. In our tests it moved some heavy elements' by next to nothing, and Bi's in Bi₂Se₃ by over half.", "The gradients are those of the magnetic state, whose order, uneven filling of the orbitals or slight distortion can give a site a gradient or an asymmetry that the structure's symmetry forbids. Where it makes a site's atoms differ, the largest is given. An NQR line leaves out the hyperfine field of that order, which would split it.", "In our tests on five metals of lanthanides with 4f in the core, each relaxed in both codes, our DFT code's and VASP's gradients at atoms other than the lanthanide and Pt differed by up to a quarter, and small ones and their asymmetries by more.", "Any hyperfine field from the 4f moments of Tb is left out.", "The remaining notes are on the crystal's structure and ground state.", "Tb is calculated as trivalent, with its 4f electrons held in the core, so their moment and levels are left out. Its PAW file is pslibrary's, regenerated with an added f projector that was set by agreement with VASP.", "r²SCAN puts the magnetic metals Cr, Fe and Co too low in energy beside many of their compounds, so one that has been made can seem unstable, most of all where that element is among its competing phases.", "The ground state's values with spin–orbit coupling are our DFT code's without it, plus the changes that VASP finds in r²SCAN, since our DFT code can't add it with our PAW files that hold 4f electrons in the core."], "caution": "Some of these results are doubtful; see the notes after them.", "structure": {"cell": {"a": 4.354, "b": 4.378, "c": 9.363, "alpha": 98.03, "beta": 90, "gamma": 90.35}, "sites": [["Tb", "2i", 0.2494, 0.1862, 0.2376], ["Co", "2i", 0.2502, 0.3048, 0.6516], ["Sn", "2i", 0.2504, 0.3439, 0.9154], ["Sn", "2i", 0.2501, 0.7552, 0.4998]], "relaxed_in": "r²SCAN", "starting_structure": "a calculated one from the Materials Project"}, "values": {"sites": {"Tb": {"Vzz_1e21_V_per_m2": null}, "Co": {"Vzz_1e21_V_per_m2": -2.06, "asymmetry": 0.41, "Vzz_axis": "towards a neighbouring Sn", "isotope": "59Co", "quadrupole_coupling_size_MHz": 20.9, "highest_NQR_line_MHz": 4.41}, "Sn1": {"Vzz_1e21_V_per_m2": -23.0, "asymmetry": 0.04}, "Sn2": {"Vzz_1e21_V_per_m2": -13.1, "asymmetry": 0.07}}}, "ground_state": {"method": "r²SCAN", "program": "our DFT code", "energy_above_hull_meV_per_atom": 90, "magnetic_order_without_4f_moments": "antiferromagnetic"}, "notes_on_the_results": {"notes": ["In 10²¹ V/m², Vzz comes out as +6.13 (asymmetry 0.11) at Tb. That isn't given as a value, since the 4f electrons are frozen as a round shell, which leaves out their own gradient.", "By Löwdin's projections, Co's d orbitals hold 8.00 electrons, and dxy + dx²−y² − (dxz + dyz)/2 − dz² is −0.06, with z along the axis of Vzz. These counts move charge from anions to cations, so they compare only between sites with like neighbours, and to about 0.03 electron. A positive imbalance makes Vzz more positive, but uneven p orbitals, which aren't counted, often outweigh it.", "At Sn1 and Sn2, a coarser mesh of k-points may change the gradient by up to a quarter, or by 0.04 × 10²¹ V/m² where it is small.", "The remaining notes are on the crystal's structure and ground state.", "The crystal's structure is within 0.1 Å of space group P2_1/m.", "The crystal's relaxation began in space group Cmcm with 8 atoms in the primitive cell, and didn't keep that symmetry.", "Another structure of this formula, one from Alexandria in space group Cmcm, lies 12 meV per atom below the crystal.", "Only some starts reach its moments, and DFT often gives such a metal moments that the real one lacks, so this one's may not be real."]}, "run_times": {"this_property": ["Our DFT code, r²SCAN single point with electric field gradients, 2 runs (16 atoms, spin-polarised): 2.8 min (280 k-points) and 6.5 min (630 k-points) on 16 vCPUs (AMD EPYC).", "Our DFT code, r²SCAN single point (16 atoms, 280 k-points, spin-polarised): 3.8 min on 16 vCPUs (AMD EPYC).", "Together these used 3.5 vCPU-hours."]}}